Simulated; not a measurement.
{"formula": "In2VF6", "space_group": "P2_1/c", "property": "altermagnetism and spin splitting", "method": {"name": "r²SCAN+U (U = 1 eV on V)", "program": "dft", "known_error": "Its classing of a given order agreed with a second analysis for all 137 antiferromagnets in our tests, so it is as sure as the calculated order and structure."}, "notes": ["These values belong to the calculated collinear order, which may well not be the real one, and another order would have others.", "In the calculated order, spins are opposed in half of the V–V pairs at 5.78 Å and in all at 5.89 Å. The real crystal's pattern can be another.", "The remaining notes are on the crystal's structure and ground state.", "A non-collinear magnetic order, of which none was calculated, may be lower.", "In our tests on five chlorides and bromides, the gap in r²SCAN with a U was up to 1.5 eV too narrow. We have tested no fluoride, whose gap may be several eV too narrow.", "r²SCAN+U can choose the wrong magnetic order, or give one to a crystal that really has none."], "structure": {"cell": {"a": 5.887, "b": 7.628, "c": 8.678, "beta": 127.94}, "sites": [["In", "4e", 0.2167, 0.0357, 0.7164], ["V", "2a", 0, 0, 0], ["F", "4e", 0.0546, 0.6392, 0.7038], ["F", "4e", 0.2526, 0.175, 0.1871], ["F", "4e", 0.3312, 0.5965, 0.5166]], "relaxed_in": "r²SCAN+U (U = 1 eV on V)", "starting_structure": "a calculated one from the Alexandria database"}, "values": {"is_altermagnet": false, "largest_spin_moment_within_a_sphere_μB": 1.52, "best_other_order_less_best_altermagnet_meV_per_magnetic_atom": -25}, "ground_state": {"method": "r²SCAN+U", "program": "dft", "energy_above_hull_meV_per_atom": 95, "magnetic_order": "antiferromagnetic"}, "notes_on_the_results": {"notes": ["It isn't an altermagnet, since a translation takes one spin's atoms to the other's, which makes the two spins' bands the same at every k-point. Of the orders that were searched, the best altermagnet lies 25 meV per V higher. That compares the best order of each sort on the structure and k-points of the search's rougher runs, and so leaves out what each gains by relaxing."]}}